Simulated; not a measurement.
{"property": "core-level binding energies and their shifts (XPS)", "surface": "bare C54-TiSi₂(001)", "species": "AsH3 (arsine), after a reaction on the surface. It is split into AsH2 (bonded to the surface's Si and Ti) and H (bonded to the surface's Si and Ti). Within the adsorbate 1 As–H bond opened.", "structure_from": "r²SCAN+rVV10 in our DFT code relaxed it, after a search with a learned potential. That search was for the whole adsorbate and met this product on the way, so other products may lie lower, and the barrier to it wasn't calculated. In that functional it lies at -1.38 eV from the clean slab and the free adsorbate.", "series": ["Core levels of the products of the adsorption of the hydrides of Ge, As, Se and Br on bare C54-TiSi₂(001), changing the element", "Core levels of the products of the adsorption of the hydrides of group 15 on bare C54-TiSi₂(001), changing the element", "Core levels of the products of the adsorption of the compounds MH3 on bare C54-TiSi₂(001), changing the central atom M", "Core levels of the products of the adsorption of AsH3 on bare silicides and aluminides, changing the compound"], "slab": "The slab was cut from the bulk crystal, with 4 atomic layers. The lowest 2 are held at the bulk's places. Here its cell has 32 Ti, 64 Si, As and 3 H in all, on 1.57 nm², which makes 0.64 of the added species per nm². This four-layer slab takes a slight (2×1) distortion, which is calculated and not a measured one. The clean face is metastable, as a rearranged form of a slab of 96 atoms lies about 1.1 eV lower in r²SCAN+rVV10.", "definition": "A binding energy is the energy that takes one electron out of that atom's core shell, with the other electrons relaxed and the nuclei held, as in the main line of an X-ray photoelectron spectrum (XPS). It counts from the Fermi level. For a shift from a gas, the clean face's work function is added. A shift is this line less the other, so that a positive one is a higher binding energy. Its initial-state part is the change in the depth of the shell's Kohn–Sham level without a hole, and its final-state part is the rest, which is negative where the hole is better screened. Satellites, multiplets and vibrations are left out.", "method": "Plane-wave PAW DFT in VASP 6.6.1, in r²SCAN, RPBE and PBEsol, all on that one structure, with a cutoff of 450 eV, real-space projectors, Gaussian smearing of 0.15 eV, a Γ-centred 3×3 mesh, and the Coulomb kernel cut off across the vacuum. The PAW files are Ti_sv, Si_GW, As_GW and H. Each energy is the difference of two self-consistent total energies, with and without the hole (ΔSCF). The hole is spherical and has no spin, and the rest of the core is frozen. The runs have no spin. The electron goes to the Fermi level. Our own classical correction, for a charge and its mirror image with the calculated dipole, takes out the repulsion of the hole's periodic images. Charges are Bader's, from critic2, and count the hole's own. They're only a rough guide to a shift, since a hole makes its atom's basin swell, and the border between two atoms of one element moves easily. So a species' gain of Bader electrons overstates what the hole draws from the slab, most of all where its atom is bonded to the surface. A bond here is a distance within about 0.4 Å of the sum of two covalent radii.", "scale": "The calculation gives only differences, so each functional is made to match one measured line of each element, which no shift depends on: As 3d5/2 at 41.7 eV from the Fermi level in arsenic (as given by the X-Ray Data Booklet); Ti 2p3/2 at 453.8 eV from the Fermi level in titanium (as given by the X-Ray Data Booklet); Si 2p3/2 at 107.1 eV in SiH4 gas (our estimate from the 107.3 eV that Ozaki et al., 2016 give for Si 2p, which we take for the doublet's centre).", "known_errors": "Our lab check was on faces of metals, clean and with atoms or small molecules. r²SCAN missed 19 measured shifts of the substrate's own top atoms by 0.07 eV on average, or 20% of their mean size (RPBE by 0.06 eV and PBEsol by 0.06 eV), and by 0.1 at most, and had the right sign in 15 of the 15 of 0.2 eV or more. It missed 34 binding energies by 0.20 eV on average, or 0.05% (RPBE by 0.26 eV and PBEsol by 0.27 eV), and by 0.7 at most. In a change of those from one species or surface to another it missed by 0.29 eV, or 23% of the changes' mean size. That met our own marks. It had no case like this one, with such a species on this sort of substrate, so these values' errors may be larger. The scale of As and Ti is set in a metallic crystal, and carries over to other materials less well. On such scales r²SCAN's binding energies of gases were off from measurements by -0.1 to +0.1 eV for Sn, -1.2 to -0.3 eV for Ti, -1.1 to -0.3 eV for Cr, +0.3 to +0.4 eV for Fe and +0.2 to +0.9 eV for Co (at most 0.3%), and no other element was tested. A distance between such a line and another element's has that error too, and shifts between like compounds should be surer. On the molecules by which we chose the PAW files, r²SCAN's shifts differed on average from those of all-electron PySCF, whose whole core relaxes, by 0.07 eV for As (3%; 3 molecules; 0.03 eV in the final-state part alone), 0.09 eV for Ti (3%; 3 molecules; 0.10 eV in the final-state part alone) and 0.18 eV for Si (7%; 6 molecules; 0.11 eV in the final-state part alone). In tests on Al, Cu or Ru, a line moved by 0.02 eV on average and 0.07 at most with the holes twice as far apart, at the same coverage (6 holes, in PBEsol); by 0.01 eV on average and 0.02 at most with a finer k-mesh (6 holes, in PBEsol); by 0.04 eV on average and 0.14 at most with a cutoff of 600 eV and exact projectors (6 holes, in r²SCAN). At the top of a tall species the holes' distance moved one by 0.11 eV. No thicker slab of a metal was tested. No shift of a surface species from a free molecule was checked against measurements, and such a one also has the error of the face's vacuum level. The lines are for this coverage, and include the field of the species in the other cells. In three PBEsol tests outside metals, a quarter of the coverage moved a line by 0.14 to 0.37 eV, or 14 to 27% of the species' change to the vacuum level. A line also depends on its structure: bonds 0.02 Å shorter moved one molecule's Hf 4f by 0.22 eV.", "substrate": {"about": "Its own lines are of a hole in a supercell of 108 atoms of the bulk crystal, at the slab's calculated lattice. The scales' crystals have lattices of their own, so even a pure metal's line can differ a little from the one that sets its scale.", "binding_energy_eV": {"Ti 2p3/2": {"r²SCAN": 453.35, "RPBE": 453.39, "PBEsol": 453.36}, "Si 2p3/2": {"r²SCAN": 98.97, "RPBE": 99.08, "PBEsol": 99.16}}, "clean_face's_work_function_eV": {"r²SCAN": 3.76, "RPBE": 3.66, "PBEsol": 3.84}, "work_function_with_the_species_in_r²SCAN_eV": 3.72}, "lines": [{"line": "As 3d5/2", "atom": "As1", "which_is": "As in AsH2, bonded to 2 H, and to Si and Ti of the surface", "atoms_like_it_with_itself": 1, "bond_lengths_ang": {"H": [1.51, 1.51], "surface Si": [2.43], "surface Ti": [2.66]}, "height_over_the_clean_face's_outermost_heavy_atom_ang": 2.1, "binding_energy_eV": {"r²SCAN": 41.82, "RPBE": 41.82, "PBEsol": 41.8}, "shifts": [{"from": "free AsH3's As bonded to 3 H", "eV": {"r²SCAN": -3.36, "RPBE": -3.44, "PBEsol": -3.25}, "initial-state_part_in_r²SCAN_eV": 0.25, "final-state_part_in_r²SCAN_eV": -3.61}], "in_r²SCAN": {"bader_charge_without_and_with_the_hole_e": [-0.06, -0.19], "species'_gain_of_bader_electrons_with_the_hole": 0.75, "correction_for_the_hole's_images_already_included_eV": -0.01}}, {"line": "Ti 2p3/2", "atom": "Ti2", "which_is": "surface Ti bonded to H and 8 Si, and to As of the species", "atoms_like_it_with_itself": 1, "bond_lengths_ang": {"H": [1.96], "Si": "2.59 to 3.01", "species As": [2.66]}, "height_over_the_clean_face's_outermost_heavy_atom_ang": 0.0, "binding_energy_eV": {"r²SCAN": 453.93, "RPBE": 453.92, "PBEsol": 453.89}, "shifts": [{"from": "the substrate's own line", "eV": {"r²SCAN": 0.58, "RPBE": 0.53, "PBEsol": 0.53}, "initial-state_part_in_r²SCAN_eV": 0.92, "final-state_part_in_r²SCAN_eV": -0.34}], "in_r²SCAN": {"bader_charge_without_and_with_the_hole_e": [1.29, 0.88], "correction_for_the_hole's_images_already_included_eV": 0.0}}, {"line": "Si 2p3/2", "atom": "Si3", "which_is": "surface Si bonded to 2 Si and 4 Ti, and to As of the species", "atoms_like_it_with_itself": 1, "bond_lengths_ang": {"Si": [2.48, 2.58], "Ti": [2.64, 2.66, 2.8, 3.01], "species As": [2.43]}, "height_over_the_clean_face's_outermost_heavy_atom_ang": 0.1, "binding_energy_eV": {"r²SCAN": 99.42, "RPBE": 99.49, "PBEsol": 99.6}, "shifts": [{"from": "the substrate's own line", "eV": {"r²SCAN": 0.44, "RPBE": 0.41, "PBEsol": 0.44}, "initial-state_part_in_r²SCAN_eV": 0.51, "final-state_part_in_r²SCAN_eV": -0.07}], "in_r²SCAN": {"bader_charge_without_and_with_the_hole_e": [-0.2, -0.87], "correction_for_the_hole's_images_already_included_eV": 0.0}}, {"line": "Si 2p3/2", "atom": "Si4", "which_is": "surface Si bonded to H, Si and 4 Ti", "atoms_like_it_with_itself": 1, "bond_lengths_ang": {"H": [1.62], "Si": [2.53], "Ti": [2.58, 2.63, 2.66, 3.01]}, "height_over_the_clean_face's_outermost_heavy_atom_ang": 0.0, "binding_energy_eV": {"r²SCAN": 99.46, "RPBE": 99.52, "PBEsol": 99.6}, "shifts": [{"from": "the substrate's own line", "eV": {"r²SCAN": 0.48, "RPBE": 0.44, "PBEsol": 0.44}, "initial-state_part_in_r²SCAN_eV": 0.58, "final-state_part_in_r²SCAN_eV": -0.1}], "in_r²SCAN": {"bader_charge_without_and_with_the_hole_e": [0.0, -0.65], "correction_for_the_hole's_images_already_included_eV": 0.0}}], "agreement_of_the_functionals": {"shifts_whose_sign_they_agree_on": 4, "shifts_whose_sign_they_disagree_on": 0, "their_mean_span": "0.08 eV, or 6% of the shifts' mean size"}, "clean_face's_top_atoms'_binding_energies_in_r²SCAN_eV": ["Si bonded to 2 Si and 4 Ti, 0.1 Å deep: 99.04", "Ti bonded to 8 Si, 0.1 Å deep: 453.74", "Ti bonded to 10 Si, 2.2 Å deep: 453.35", "Ti bonded to 10 Si, 2.1 Å deep: 453.68", "Si bonded to 2 Si and 5 Ti, 2.2 Å deep: 99.11"], "structure": {"about": "In Å, with z along the outward normal. The atoms with lines are numbered, and the rest of the species and the slab's nearest atoms follow.", "cell_ang": [[12.547, 0.0, 0.0], [-1.763, 12.492, 0.0], [0.0, 0.0, 20.0]], "atoms": ["As1 0.00 0.00 0.00", "Ti2 -1.68 0.13 -2.06", "Si3 1.26 -0.55 -2.00", "Si4 -3.22 -2.03 -2.12", "H 0.61 1.10 0.84", "H 0.23 -1.17 0.93", "H -2.77 -1.03 -0.92", "Si 3.73 -0.72 -2.14", "Si -2.96 -3.27 -4.31", "Ti -3.84 -0.68 -4.24", "Si 1.51 -1.72 -4.28", "Si -2.06 1.40 -4.28", "Si -2.44 2.62 -2.18", "Si -1.07 -1.25 -4.20", "Ti -2.53 -4.56 -2.19", "Ti 2.05 -3.06 -2.18", "Ti 0.66 0.86 -4.18", "Si -0.64 -2.69 -2.07", "Si -5.28 -3.84 -2.14", "Ti 2.85 1.75 -2.16", "Si 0.08 2.35 -2.21", "Si -4.46 0.71 -2.22", "Ti -6.17 -1.41 -2.20", "Si 3.36 0.40 -4.28", "Si -5.61 -2.74 -4.29"]}, "run_times": ["the ground state of a slab in VASP, in PBEsol and then RPBE and then r²SCAN (100 atoms): 2,395 s on 16 vCPUs (AMD EPYC).", "a core hole of a slab in VASP, in PBEsol and then RPBE and then r²SCAN, 4 runs (100 atoms): 2,525 to 5,942 s each on 16 vCPUs (AMD EPYC, Intel Xeon)."]}